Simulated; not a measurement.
{"formula": "MgMoO4", "space_group": "C2/m", "property": "point defect", "of": {"defect": "Mg on Mo's site", "site": ["Mo", "4h", 0, 0.2496, 0.5]}, "method": {"name": "r²SCAN supercell at one k-point, searched from several starting structures in PBEsol, corrected for its size, and set against HSE06's band edges", "program": "VASP 6.6.1, with our DFT code for the band edges and the permittivity, and pydefect 0.10.1 for the correction", "known_error": "This sort of defect wasn't checked systematically, but donors' levels deeper than 0.1 eV were 0.4 eV from measured ones on average, and anion vacancies' 0.6 eV; formation energies were 0.5 eV off for Schottky and Frenkel pairs, nearly all in halides, and a like calculation of neutral oxygen vacancies was 0.8 eV off."}, "notes": ["The remaining notes are on the crystal's structure and ground state.", "In a wide-gap oxide of Ti, V, Nb, Ta, Mo or W, the gap in r²SCAN is typically 0 to 15% below the measured edge of absorption, by our tests."], "caution": "Some of these results are doubtful; see the notes after them.", "values": {"stable_charges": null, "transition_levels": null, "formation_energy_with_fermi_level_at_valence_band_top_eV": null, "formation_energy_with_fermi_level_in_mid_gap_eV": null}, "structure": {"cell": {"a": 10.289, "b": 9.276, "c": 7.042, "beta": 107.12}, "sites": [["Mg", "4g", 0, 0.1793, 0], ["Mg", "4i", 0.201, 0, 0.3579], ["Mo", "4h", 0, 0.2496, 0.5], ["Mo", "4i", 0.2697, 0, 0.905], ["O", "4i", 0.1407, 0, 0.0392], ["O", "4i", 0.1995, 0, 0.6453], ["O", "8j", 0.0417, 0.1527, 0.3037], ["O", "8j", 0.1343, 0.3441, 0.0282], ["O", "8j", 0.1419, 0.3555, 0.6084]], "relaxed_in": "r²SCAN", "starting_structure": "a measured one from the Crystallography Open Database"}, "ground_state": {"method": "r²SCAN", "program": "our DFT code", "energy_above_hull_meV_per_atom": 0, "magnetic_order": "none"}, "notes_on_the_results": {"notes": ["Charges from +4 to −4 were calculated, in a supercell of 96 atoms whose images lie 10.6 Å apart. There, at one mean-value k-point, away from Γ, VASP relaxed 31 defect structures with PBEsol, and then, with r²SCAN, the best at each charge that the defect held. A relaxation stops, often at its first step in the second functional, once it is predicted to gain under 4 meV more in the first or 8 meV in the second, and that gain is counted. One that runs out of steps may have up to 50 meV left. The size correction (after Kumagai and Oba) uses a static permittivity of 6.8 to 7.3 by axis. Of two sites it is on the one that is lowest at a charge of −4, by 0.37 eV in PBEsol. Its other charges were started only there, and on another site its levels may differ.", "The band edges are HSE06's, by our DFT code, 5.2 eV apart. Aligned by the mean electrostatic potential, HSE06's valence-band top lies 0.72 eV below r²SCAN's, and its conduction-band bottom 0.38 eV above r²SCAN's, whose gap is 4.10 eV with the supercell's settings. Unless it is said below, a deep level stays put while those edges move, so its depth changes by that edge's shift.", "The defect's levels aren't settled, since at a charge of +2 and +1 a run didn't finish or didn't settle.", "The study goes on without counting those runs of the defect, so none of the numbers below is settled. As the Fermi level rises through the gap, the defect's charge goes from +3 to +2, then +1, then 0, then −1, then −2, then −4. (+3/+2) lies 0.45 eV above the valence-band top and 4.75 eV below the conduction-band bottom. (+2/+1) lies 1.80 eV above the valence-band top and 3.39 eV below the conduction-band bottom. (+1/0) lies 2.11 eV above the valence-band top and 3.08 eV below the conduction-band bottom. (0/−1) lies 3.01 eV above the valence-band top and 2.19 eV below the conduction-band bottom. (−1/−2) lies 3.61 eV above the valence-band top and 1.59 eV below the conduction-band bottom. (−2/−4) lies 4.74 eV above the valence-band top and 0.46 eV below the conduction-band bottom. It takes more than one electron at once, but there the charge −3 lies 0.09 eV higher, so near that a negative U isn't shown.", "At a charge of −4, it has 4 O at 1.95 to 2.22 Å, where Mo had 4 O at 1.74 to 1.80 Å, and lies 0.3 Å off the site, and 2 O atoms have moved 1.0 Å away from the defect's site. At a charge of −2, it has 4 O at 1.88 to 2.16 Å, where Mo had 4 O at 1.74 to 1.80 Å, and lies 0.3 Å off the site, and one O atom has moved 2.1 Å off its site. At a charge of −1, with one unpaired electron and 95% of the atoms' spin on two O, it has 4 O at 1.85 to 2.05 Å, where Mo had 4 O at 1.74 to 1.80 Å, and lies 0.6 Å off the site, and one O atom has moved 2.0 Å off its site. At a charge of 0, with two unpaired electrons and 73% of the atoms' spin on two O, it has 4 O at 1.85 to 2.21 Å, where Mo had 4 O at 1.74 to 1.80 Å (of which 1 O is now 2.25 Å away), and lies 1.0 Å off the site, and one O atom has moved 2.0 Å off its site. At a charge of +1, with one unpaired electron and 97% of the atoms' spin on three O, it has 5 O at 1.86 to 2.16 Å, where Mo had 4 O at 1.74 to 1.80 Å (of which 1 O is now 2.36 Å away), and lies 1.5 Å off the site, and one O atom has moved 1.7 Å off its site.", "Formation energy, not settled: 5.82 eV with the Fermi level in mid-gap (1.46 eV at the valence-band top and 1.13 eV at the conduction-band bottom), under the conditions of growth that favour the defect most, with chemical potentials, counted from the elements at 0 K, of −4.85 eV for Mg and −5.70 eV for Mo, in equilibrium with O₂ gas at 1000 K and 1 bar and solid MgO from the Materials Project. Under the conditions that favour it least, it costs 3.15 eV more.", "At a charge of −1 the defect can capture a hole from the valence-band top, which frees 3.01 eV. Its luminescence isn't settled, since its levels aren't, so these numbers are only for information. The atoms then move, by 4.5 amu^½ Å in mass-weighted distance, and give 0.85 eV to phonons, so the emission peaks at 2.15 eV. Of that relaxation, 0.30 eV is the correction for the cell's size, mostly for the ions' polarisation beyond it. The motion and its forces are only those within the cell. By the forces that set off that motion, the phonons' mean energy is 53 meV, and so the Huang–Rhys factor is 16. That makes the band 0.50 eV wide at half its height in the cold, and 0.57 eV at 300 K. The two states' parabolas cross 1.4 eV up, which is the classical barrier to capture without light. Any error in HSE06's gap passes into these energies.", "At a charge of +2 and +1 at least one starting structure didn't settle, or rearranged the whole cell, and is left out.", "Each charge's spin was chosen in PBEsol, at a k-point that splits degenerate levels, so a higher one may be the true one. This Mg has no valence electron left to give once the defect's charge is −4, so at −2 the further holes are on the host's atoms, some of which may have formed a new bond. Only the nearest neighbours are listed, so longer bonds may be left out."]}, "run_times": {"this_property": ["Our DFT code, r²SCAN single point (24 atoms, 36 k-points): 21 s on 4 vCPUs (Intel Xeon Platinum 8259CL).", "Our DFT code, HSE06 single point with band energies (24 atoms, 18 k-points, bands at 5 k-points): 87 s on 16 vCPUs (AMD EPYC).", "Our DFT code, r²SCAN single point with band energies (24 atoms, 75 k-points, bands at 4 k-points): 7 s on 16 vCPUs (AMD EPYC).", "Our DFT code, r²SCAN DFPT Γ-point phonons, permittivity and Born charges with their ground state (24 atoms, 36 k-points, further k-points of its own for the field's response): 3.5 min on 4 vCPUs (Intel Xeon Platinum 8375C).", "pydefect, finite-size charge corrections, 35 runs: 2 to 5 s each on 4 vCPUs, summing to 86 s.", "Its runs, timed or not, include those on the perfect crystal, and any on an element, but not those behind its hull of competing phases."]}}